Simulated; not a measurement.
{"formula": "Tl3YAc2Se6", "space_group": "C2/m", "property": "orbital make-up of the electronic states", "method": {"name": "r²SCAN+rVV10, with Löwdin's projections of the states", "program": "our DFT code", "known_error": "In our tests on 61 crystals, our DFT code and VASP agreed within 0.05 eV on a centre and 1 point on a share nine times in ten, but another choice of orbitals often changes a share by 10 to 60% of itself, and typically moves a centre by 0.1 eV, or by 0.3 for an early metal's d and 0.7 for a metal's p."}, "notes": ["Our DFT code projects the states on free atoms' orbitals, made orthogonal by Löwdin's method, and our own script averages over energy, so counts and shares are approximate.", "A shell's centre is the mean energy of the middle 80% of its filled states, over all its element's atoms, and its marks are the means around their 10% and 90% points. Its count includes its share of the bonds, so a formally empty shell has one too.", "Energies are from the valence-band top, and states are counted down to −12 eV, or −17 for Tl 6s, Tl 6p, Y 4d, Ac 6d and Se 4p. A shell may have gaps between its marks, so its centre is a mean and needn't be a level. Weight in a distant band can pull a mark far out, and the centre too.", "The shares of the highest filled and the lowest empty state are means over any states that are degenerate with them. Those within 0.3 eV can differ, since a flatter band nearby can outweigh that state.", "The rest of the states lies in shells that aren't named, such as most elements' outer s, or in no orbital, as between the atoms. Most metals' empty p shells aren't projected on, so their neighbours' counts and shares take in part of that weight.", "The d shells of Y and Ac are wide enough to take in part of the neighbours' states, so their weight in the filled states can be too high.", "The f shell of Ac is empty in the free atom, so its count is mixed in from other states, and its weight in the filled states depends much on the projection.", "These states are calculated without spin–orbit coupling, which would split Se 4p and Tl 6p.", "The remaining notes are on the crystal's structure and ground state.", "The gap in r²SCAN+rVV10 is typically 20 to 30% too narrow, by our tests."], "values": {"filled_shells": {"Tl 6s": {"electrons_per_atom": 1.9, "centre_eV": -4.57, "lower_mark_eV": -5.7, "upper_mark_eV": -1.1}, "Tl 6p": {"electrons_per_atom": 0.9, "centre_eV": null, "lower_mark_eV": null, "upper_mark_eV": -1.7}, "Y 4d": {"electrons_per_atom": 1.7, "centre_eV": null, "lower_mark_eV": null, "upper_mark_eV": -1.3}, "Ac 6d": {"electrons_per_atom": 1.8, "centre_eV": null, "lower_mark_eV": null, "upper_mark_eV": -1.4}, "Ac 5f": {"electrons_per_atom": 0.4, "centre_eV": -2.3, "lower_mark_eV": -7.2, "upper_mark_eV": -1.0}, "Se 4p": {"electrons_per_atom": 4.6, "centre_eV": -2.16, "lower_mark_eV": -3.8, "upper_mark_eV": -1.1}}, "shares_within_0.3_eV_of_the_valence_band_top_percent": {"Se 4p": 69, "Tl 6s": 20, "Ac 5f": 5, "Tl 6p": 1, "Ac 6d": 1, "Y 4d": 1, "the rest": 3}, "shares_within_0.3_eV_of_the_conduction_band_bottom_percent": {"Ac 6d": 48, "Y 4d": 20, "Se 4p": 11, "Tl 6p": 9, "Ac 5f": 2, "the rest": 11}, "shares_of_the_highest_filled_state_percent": {"Se 4p": 71, "Tl 6s": 21, "Ac 5f": 6, "the rest": 2}, "shares_of_the_lowest_empty_state_percent": {"Ac 6d": 52, "Tl 6p": 14, "Y 4d": 12, "Se 4p": 7, "Ac 5f": 2, "the rest": 12}}, "structure": {"cell": {"a": 7.647, "b": 13.214, "c": 8.021, "beta": 108.44}, "sites": [["Tl", "2a", 0, 0, 0], ["Tl", "4g", 0, 0.3316, 0], ["Y", "2d", 0, 0.5, 0.5], ["Ac", "4h", 0, 0.1664, 0.5], ["Se", "4i", 0.2596, 0, 0.7198], ["Se", "8j", 0.2281, 0.3435, 0.7142]], "relaxed_in": "r²SCAN+rVV10", "starting_structure": "a calculated one from the Alexandria database"}, "ground_state": {"method": "r²SCAN+rVV10", "program": "our DFT code", "energy_above_hull_meV_per_atom": 31, "magnetic_order": "none"}, "notes_on_the_results": {"notes": ["Part of Tl 6p lies far down, among the s bands, which pull its lower mark down to −12.4 eV, and can pull its centre too, which comes out at −4.05 eV, so neither is given as a value.", "Part of Y 4d lies far down, among the s bands, which pull its lower mark down to −11.0 eV, and can pull its centre too, which comes out at −3.07 eV, so neither is given as a value.", "Part of Ac 6d lies far down, among the s bands, which pull its lower mark down to −12.3 eV, and can pull its centre too, which comes out at −3.84 eV, so neither is given as a value."]}, "run_times": {"this_property": ["Our DFT code, r²SCAN+rVV10 single point with density of states (12 atoms, 4×4×4 k-mesh, 648-point k-mesh for the density of states): 84 s on 16 vCPUs (Intel Xeon)."]}}